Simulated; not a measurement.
{"formula": "MgGe0.125Si0.875As2", "space_group": "I-42d", "property": "random alloy", "of": {"alloy": "MgGe1-xSixAs2", "x": 0.875}, "method": {"name": "r²SCAN on a special quasirandom cell of 96 atoms, at 0 K and without the entropy of mixing; the gap is HSE06's without spin–orbit coupling, self-consistent on one k-point, plus what a dense mesh adds in the end members, and with degenerate band edges averaged", "program": "The DFT code, and icet 4.0 for the arrangement", "known_error": "In our tests on 14 alloys of tetrahedral semiconductors, the gap (with spin–orbit coupling, where that was calculated) was on average 0.2 eV narrower than the measured one (mostly at low temperature); and six alloys' interaction parameters lay on average 0.03 eV from those fitted to phase diagrams, usually above."}, "notes": ["The gap with spin–orbit coupling is HSE06's, less the 0.04 eV that the coupling takes from the end members' gaps in r²SCAN, in proportion.", "In our tests two codes' mixing energies differed by up to 1.3 meV per atom, which here would be 0.05 eV in the interaction parameter.", "The cell holds only 3 Ge atoms, so it is a rough stand-in for a random alloy, above all for the bowing.", "The distances are means over each shared site's 4 nearest atoms."], "values": {"band_gap_eV": 1.82, "band_gap_with_spin_orbit_eV": 1.78, "gap_type": "direct", "valence_top_at": "Γ", "conduction_bottom_at": "Γ", "bowing_at_this_x_eV": 0.04, "end_members_gaps_in_this_structure_eV": {"MgGeAs2": 1.51, "MgSiAs2": 1.81}, "mixing_energy_meV_per_atom": 0.3, "interaction_parameter_eV_per_shared_site": 0.011, "formation_energy_eV_per_atom": -0.413, "density_g_per_cm3": 3.66, "volume_Å3_per_atom": 23.54, "volume_above_vegards_law_percent": 0.0, "mean_nearest_neighbour_distances_Å": {"Ge–As": 2.43, "Si–As": 2.36}}, "structure": {"cell": {"a": 5.922, "c": 10.742}, "sites": [["Mg", "4a", 0, 0, 0], [{"Ge": 0.125, "Si": 0.875}, "4b", 0, 0, 0.5], ["As", "8d", 0.2852, 0.25, 0.125]], "relaxed_in": "r²SCAN", "starting_structure": "one between the relaxed MgGeAs2 and MgSiAs2, both begun in the structure of MgGeAs2, which is a calculated one from the Materials Project"}, "ground_state": {"method": "r²SCAN", "program": "dft", "energy_above_hull_meV_per_atom": 0}, "notes_on_the_results": {"notes": ["Two conduction states at Γ cross in this series. One is zinc blende's s-like state, which is the lower of the two in MgGeAs2. The cations' order folds the other to Γ from zinc blende's zone boundary, and it's the lower in MgSiAs2, whose least gap needn't be at Γ. This cell's edge is the folded one, by an unfolding of its semilocal levels onto zinc blende, with the shift that HSE06 gives them in the end members. So its gap at Γ is direct only by folding, and probably absorbs light weakly. The bowing is taken between the end members' HSE06 gaps to that same state, which are 1.90 eV in MgGeAs2 and 1.81 in MgSiAs2.", "The structure is the supercell's average, in MgGeAs2's symmetry, and the atoms lie up to 0.09 Å from its sites. A learned potential took the relaxation's first steps, and DFT finished it.", "The formation energy is relative to hcp Mg, diamond Ge, diamond Si and black As (not its usual form)."]}, "run_times": {"this_property": ["r²SCAN single point, 2 runs (8 atoms): 14 s (200 k-points) and 26 s (75 k-points, spin-polarised) on 4 vCPUs (Intel Xeon Platinum 8488C).", "r²SCAN relaxation (8 atoms, 75 k-points, 5 steps): 11 s on 4 vCPUs (Intel Xeon 6975P-C).", "r²SCAN single point with band energies, 2 runs (8 atoms, 75 k-points): 7 s (bands at 14 k-points) and 12 s (bands at 49 k-points) on 4 vCPUs (Intel Xeon 6975P-C).", "The learned potential PET-MAD, first guess at the structure, which DFT may not use (8 atoms): 13 s on 4 vCPUs (AMD EPYC).", "r²SCAN single point, 4 runs (8 atoms): from 9 s (75 k-points, spin-polarised) to 11 s (96 k-points) on 4 vCPUs (AMD EPYC), summing to 40 s.", "r²SCAN relaxation (8 atoms, 75 k-points, 5 steps): 10 s on 4 vCPUs (AMD EPYC).", "r²SCAN relaxation (96 atoms, 2×2×2 k-mesh, 4 steps): 84 s on 16 vCPUs (AMD EPYC).", "r²SCAN single point with band energies, 4 runs (8 atoms): from 7 s (12 k-points, bands at 5 k-points) to 10 s (75 k-points, bands at 38 k-points) on 4 vCPUs (AMD EPYC), summing to 32 s.", "r²SCAN single point with band energies (96 atoms, 1 k-point, bands at 1 k-point): 21 s on 16 vCPUs (AMD EPYC).", "The learned potential PET-MAD, relaxations of the shaken end members, with the choice of their supercell (96 atoms): 54 s on 4 vCPUs (AMD EPYC).", "HSE06 single point with band energies, 4 runs (8 atoms, bands at 5 k-points): from 18 s (12 k-points) to 26 s (75 k-points) on 16 vCPUs (AMD EPYC), summing to 86 s.", "icet and the learned potential PET-MAD, search for a special quasirandom structure, and its relaxation to start DFT from (96 atoms): 41 s on 4 vCPUs (AMD EPYC).", "r²SCAN+SOC single point with band energies, 2 runs (8 atoms, 12 k-points, bands at 5 k-points): 15 to 17 s each on 4 vCPUs (AMD EPYC).", "HSE06 single point with unfolded bands (96 atoms, 1 k-point, bands at 1 k-point): 11 min on 32 vCPUs (AMD EPYC).", "HSE06 single point with unfolded bands, 2 runs (8 atoms, 12 k-points, bands at 2 k-points): 61 to 94 s each on 16 vCPUs (Intel Xeon).", "r²SCAN single point with unfolded bands, 3 runs (bands at 2 k-points): from 3 s (8 atoms, 12 k-points) to 2.1 min (96 atoms, 1 k-point) on 16 vCPUs (Intel Xeon), summing to 2.3 min.", "Together these used 8.2 vCPU-hours.", "Its runs, timed or not, include those on its pure end members."]}}